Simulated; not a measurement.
{"formula": "SrBiGaO4", "space_group": "Cmcm", "property": "spin–orbit splittings at the band edges", "method": {"name": "r²SCAN with spin–orbit coupling", "program": "dft", "known_error": "In our tests on 11 semiconductors with no atom heavier than tellurium, r²SCAN's split-off energies were typically 5% under the measured ones (in Carrier and Wei, arXiv:cond-mat/0403409), while its gaps are usually too narrow, and its spin splittings have had only one test against measurement (Sakano et al., arXiv:1205.3005)."}, "notes": ["The bands, and so the gap, were made self-consistent with spin–orbit coupling, with no atom moved.", "The crystal has an inversion, which with time reversal keeps every level twofold, so no band's spins are split.", "Coordinates of k are in the reciprocal axes of the conventional cell.", "The remaining notes are on the crystal's structure and ground state.", "With spin–orbit coupling a gap in r²SCAN is usually too narrow, so it needn't be nearer the real one than the gap without."], "structure": {"cell": {"a": 6.179, "b": 9.577, "c": 7.538}, "sites": [["Sr", "4a", 0, 0, 0], ["Bi", "4c", 0, 0.3252, 0.25], ["Ga", "4c", 0, 0.6396, 0.25], ["O", "8f", 0, 0.2622, 0.5464], ["O", "8g", 0.2205, 0.4983, 0.25]], "relaxed_in": "r²SCAN", "starting_structure": "a calculated one from the Alexandria database"}, "values": {"r²SCAN_gap_without_the_coupling_eV": 2.31, "r²SCAN_gap_with_the_coupling_eV": 1.95, "valence_top_at": "near k = (0, 1, 0.46)", "conduction_bottom_at": "zone-boundary point k = (0, 1, 0)", "valence_spin_splitting_meV": 0, "valence_spin_splitting_coefficient_α_eV_Å": 0, "conduction_spin_splitting_meV": 0, "conduction_spin_splitting_coefficient_α_eV_Å": 0}, "ground_state": {"method": "r²SCAN", "program": "dft", "energy_above_hull_meV_per_atom": 106, "magnetic_order": "none"}, "notes_on_the_results": {"notes": ["Without the coupling, neither edge is a threefold level that lies clear of the other bands, so no split-off energy is given.", "The remaining notes are on the crystal's structure and ground state.", "Without spin–orbit coupling, a wide gap in r²SCAN of an oxide of Bi is typically within about 10% of the measured edge of absorption."]}, "run_times": {"this_property": ["r²SCAN+SOC single point with band energies (14 atoms, 48 k-points, with a search for the band edges over many further k-points): 12 s on 16 vCPUs (AMD EPYC)."]}}